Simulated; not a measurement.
{"formula": "Tl2NiPu3O12", "space_group": "P-1", "property": "magnetic ground state among collinear orders", "method": {"name": "r²SCAN+U (U = 2.4 eV on Ni and 1 eV on Pu)", "program": "dft", "known_error": "On oxides and halides with a U in our tests, it told rightly whether a magnet has a net moment or is an antiferromagnet in 158 of 184, missed measured ordered moments by 0.3 μB on average, and gave an order to 10 of 11 that really have none."}, "notes": ["The moments are spins alone, and a site's is that within a sphere whose radius is about 0.4 of its atom's shortest bond.", "A label such as Pu3 counts that element's sites, in the structure's order.", "The values with spin–orbit coupling rest on a further run, with no atom moved and the spins started along c. All the others leave it out. A small change in an actinide's spin doesn't show that the coupling matters little.", "The moments on plutonium are the spins alone, without the orbital moment, which opposes the spin and is usually as large or larger. The real moments on plutonium, and their order, may be quite different, or they may vanish.", "In our tests on oxides, the gap in r²SCAN with a U missed measured ones by 0.5 eV on average, and was about as often too wide as too narrow.", "With spin–orbit coupling a gap in r²SCAN+U is usually too narrow, so it needn't be nearer the real one than the gap without.", "With a U, an order of the d orbitals can distort a crystal far more than it really does."], "caution": "Some of these results are doubtful; see the notes after them.", "values": {"magnetic_order": "ferromagnetic", "kind_of_order_is_decided_in_this_method": true, "net_moment_μB_per_formula_unit": 6.0, "magnetisation_T": 0.23, "site_moments_μB": {"Ni": 1.63, "Pu3": 1.83, "Pu2": 1.12, "Pu1": 1.21, "O3": -0.06, "O5": -0.09, "O2": -0.06, "O4": -0.09, "O1": -0.1, "O6": -0.1}, "with_spin_orbit": {"sizes_of_spin_moments_μB": {"Ni": 1.63, "Pu": {"from": 1.06, "to": 1.7}}, "net_spin_moment_μB_per_formula_unit": 5.82}, "without_it_on_the_same_k_points": {"sizes_of_spin_moments_μB": {"Ni": 1.63, "Pu": {"from": 1.12, "to": 1.83}}, "net_spin_moment_μB_per_formula_unit": 6.0}, "list_of_orders": [{"order": "parallel spins", "energy_meV_per_magnetic_atom": 0}, {"order": "spins opposed in none of the Ni–Pu3 pairs at 3.63 Å, half of the Ni–Pu2 pairs at 3.65 Å and none of the Ni–Pu1 pairs at 3.68 Å", "energy_meV_per_magnetic_atom": 5.0}, {"order": "spins opposed in none of the Ni–Pu3 pairs at 3.63 Å, none of the Ni–Pu2 pairs at 3.65 Å and half of the Ni–Pu1 pairs at 3.68 Å", "energy_meV_per_magnetic_atom": 5.2}, {"order": "Ni opposed to Pu (spins opposed in all of the Ni–Pu3 pairs at 3.63 Å, all of the Ni–Pu2 pairs at 3.65 Å and all of the Ni–Pu1 pairs at 3.68 Å)", "energy_meV_per_magnetic_atom": 34}]}, "structure": {"cell": {"a": 7.262, "b": 7.299, "c": 7.357, "alpha": 65.48, "beta": 64.8, "gamma": 65.01}, "sites": [["Tl", "2i", 0.3463, 0.3071, 0.4942], ["Ni", "1a", 0, 0, 0], ["Pu", "1b", 0, 0, 0.5], ["Pu", "1c", 0, 0.5, 0], ["Pu", "1d", 0.5, 0, 0], ["O", "2i", 0.0483, 0.7016, 0.6608], ["O", "2i", 0.0537, 0.6868, 0.0663], ["O", "2i", 0.063, 0.0541, 0.6928], ["O", "2i", 0.2985, 0.3496, 0.9194], ["O", "2i", 0.3152, 0.9407, 0.9384], ["O", "2i", 0.3382, 0.9329, 0.3237]], "relaxed_in": "r²SCAN+U (U = 2.4 eV on Ni and 1 eV on Pu)", "starting_structure": "a calculated one from the Alexandria database"}, "ground_state": {"method": "r²SCAN+U", "program": "dft", "energy_above_hull_meV_per_atom": 212}, "notes_on_the_results": {"notes": ["By their coarse meshes of k-points, the list's energies can be several meV off.", "The crystal's relaxation began in space group R-3m with 18 atoms in the primitive cell, and didn't keep that symmetry.", "The pairs that O bridges at over 140° are Ni–O–Pu at 3.63 to 3.68 Å (141 to 142°).", "This is the lowest state found from 35 collinear starts. The list's distances and energies, per Ni or Pu atom, are from rougher runs with fewer k-points, on the structure relaxed from parallel spins. With the two compared states relaxed and with the full k-points, the best other state lies 5.0 meV per Ni or Pu atom higher. The list leaves out further states, from +7.0 up.", "The electrons with a U may settle in several states, and this is the lowest that a search found in this cell. The orbitals with a U have less symmetry than the starting structure, and the atoms were free to follow."]}}